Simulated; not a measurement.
{"formula": "Ba3Sn4Ge2", "space_group": "C2/m", "property": "electric field gradients and quadrupole couplings", "method": {"name": "r²SCAN", "program": "dft", "known_error": "These runs use's own PAW data, which differ from the ground state's."}, "notes": ["The gradients are for atoms at rest. Vzz is the tensor's principal value of largest size. A coupling is the size of eQVzz/h, for the isotope's tabulated quadrupole moment Q (Stone, IAEA, INDC(NDS)-0833, 2021). A site's number counts its element's sites in the structure's order.", "Spin–orbit coupling is left out, which can move the gradients at and beside Sn. In our tests it moved some heavy elements' by next to nothing, and Bi's in Bi₂Se₃ by over half."], "caution": "Some of these results are doubtful; see the notes after them.", "structure": {"cell": {"a": 13.66, "b": 4.564, "c": 9.606, "beta": 89.79}, "sites": [["Ba", "2a", 0, 0, 0], ["Ba", "4i", 0.3433, 0, 0.3402], ["Sn", "4i", 0.0868, 0, 0.4041], ["Sn", "4i", 0.2501, 0, 0.9045], ["Ge", "4i", 0.4277, 0, 0.7656]], "relaxed_in": "r²SCAN", "starting_structure": "a calculated one from the Alexandria database"}, "values": {"sites": {"Ba1": {"Vzz_1e21_V_per_m2": 2.89, "asymmetry": 0.44, "Vzz_axis": "at 63° to its shortest bond (to Ge)", "isotope": "137Ba", "quadrupole_coupling_size_MHz": 16.5, "highest_NQR_line_MHz": 8.51}, "Ba2": {"Vzz_1e21_V_per_m2": 2.51, "asymmetry": 0.13, "Vzz_axis": "at 66° to its shortest bond (to Ge)", "isotope": "137Ba", "quadrupole_coupling_size_MHz": 14.3, "highest_NQR_line_MHz": 7.19}, "Sn1": {"Vzz_1e21_V_per_m2": -12.9, "asymmetry": 0.03}, "Sn2": {"Vzz_1e21_V_per_m2": -9.51, "asymmetry": 0.19}, "Ge": {"Vzz_1e21_V_per_m2": -4.73, "asymmetry": 0.4, "isotope": "73Ge", "quadrupole_coupling_size_MHz": 22.4, "highest_NQR_line_MHz": 3.69}}}, "ground_state": {"method": "r²SCAN", "program": "dft", "energy_above_hull_meV_per_atom": 15, "magnetic_order": "none"}, "notes_on_the_results": {"notes": ["At Sn1, Sn2 and Ge, a coarser mesh of k-points may change the gradient by up to a quarter, or by 0.04 × 10²¹ V/m² where it is small.", "The remaining notes are on the crystal's structure and ground state.", "The crystal's relaxation moved far from the starting structure.", "The ground state's bands, in r²SCAN, touch or overlap only slightly, and that functional can close a real gap."]}, "run_times": {"this_property": ["r²SCAN single point with electric field gradients (9 atoms, 1,296 k-points): 21 s on 16 vCPUs (Intel Xeon).", "r²SCAN single point with electric field gradients on a coarser k-mesh as a check (9 atoms, 750 k-points): 2.6 min on 4 vCPUs (Intel Xeon).", "Together these used 16 vCPU-minutes."]}}